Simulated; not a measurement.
{"material": "amorphous SiO₂/largely crystalline HfO₂ with an oxide layer of 50% Ag and 50% Ba", "family": "dipole layers between amorphous silica and largely crystalline hafnia", "design": {"dopant": "Ag", "codopant": "Ba", "share": 50}, "added_cations_1e14_per_cm2": {"Ag": 3.63, "Ba": 3.63}, "method": "Learned potentials made this structure. NEP89 quenched the two films, and PET-MAD relaxed them, and then, with every mass set to 25 u, melted the middle of the stack at 5000 K, held it at 3200 K for 4.5 ps, cooled it to 1400 K in 9 ps and then to 100 K, and relaxed it. r²SCAN at 500 eV (PAW, Γ point, dipole correction) then relaxed it for up to 12 steps, towards 0.12 eV/Å. Atoms tagged 0 stayed where the potentials put them, and those tagged 2 moved as one body. The undoped stacks' and crystalline oxides' values were calculated beforehand in the DFT code, with the same PAW files. A threshold shift is the vacuum step of a blank, which is the same stack with a layer of HfO₂, less this stack's.", "check_against_measurements": "This method missed its check: for six elements, differences between mean shifts were 0.32 V off, where 0.25 was allowed and predicting no change gives 0.44. That supports a large change's direction, and not its size. The other quantities are unchecked. No measured shift was compared for Ag. No measured shift was compared for Ba.", "limits": "There is no silicon channel, gate metal or fixed charge, and the layer was put at the interface by hand. The potentials have no explicit long-range electrostatics. PET-MAD's energies favour large dipoles more than r²SCAN's do, so it probably exaggerates differences between layers. The slab's free faces can set its gap. The melt's height is fixed by an assumed volume for each oxide, which the added thickness mostly repeats.", "note": "This is one small glass. Its step scatters from glass to glass by 0.6 to 1.2 V, depending on the layer, so only the mean of many is a prediction. A state's shares are as the DFT code divides it among the atoms, and another division would give other shares.", "zero_of_the_shifts": "The blank only adds HfO₂ to HfO₂, which should shift nothing, yet its vacuum step lies 0.26 ± 0.05 V from that of the stack with no layer, for an unknown cause. So the zero of these shifts is unsure by about that much, and those from the blank were mostly more negative than the measured ones.", "threshold_shift_of_all_cells_V": {"mean": -1.157, "standard_error": 0.089, "cells": 121, "mean_from_the_stack_with_no_layer": -0.899}, "r2SCAN": {"vacuum_step_hafnia_less_silica_eV": -1.065, "slab_gap_eV": 2.395, "highest_filled_state_shares": {"O": 0.43, "Si": 0.02, "Hf": 0.01, "Ag": 0.53, "Ba": 0.01}, "lowest_empty_state_shares": {"O": 0.36, "Si": 0.02, "Hf": 0.03, "Ag": 0.53, "Ba": 0.07}, "threshold_shift_V": -0.938, "largest_force_left_eV_per_angstrom": 0.119, "dopants": {"Ag": {"effective_coordination_number": 3.82, "oxygen_bond_angstrom": 2.382, "share_of_its_oxygens_on_Si": 0.75, "share_of_its_oxygens_on_Hf": 0.44}, "Ba": {"effective_coordination_number": 6.19, "oxygen_bond_angstrom": 2.725, "share_of_its_oxygens_on_Si": 0.48, "share_of_its_oxygens_on_Hf": 0.67}}, "Si_O_Si_bridges": 45, "oxygens_on_one_Si": 7, "O_O_bonds": 0}, "structure_from_the_learned_potentials": {"cell_angstrom": [10.5, 10.5, 30.0], "elements": "O O Si O Si Si Si O O O O Si O O O O O O O Si O Si O Si O Si Si O O Si O Si O O O O O Si O O Si O Si Si O O Si O O O O Si Si O O O Si O Si O O O O O O O O Si O Si Si O Hf O O Hf O Hf O O Hf O Hf O O O O O Hf Hf O O Hf O O O O Hf O O Hf O O O O O O O Hf Hf O O O O Hf O Hf O Hf Hf O O Hf Hf Hf O O Hf O O Hf O Hf O O O O Hf O Hf O O O O Ag Ba O O O O Ag Ba O O Ba Ag Ag Ba", "tags": "01110001101101101001010101101101101111000100010111111011000110001001110122111111122221211221121121211211112212212122222112221121222221112211212111111111111111", "positions_angstrom": [[1.367, 3.552, 9.357], [10.498, 4.952, 11.313], [6.711, 5.132, 9.929], [3.762, 5.755, 12.498], [2.68, 0.043, 7.562], [1.785, 3.06, 7.861], [7.221, 2.867, 6.246], [5.014, 10.334, 13.9], [8.947, 9.268, 11.302], [1.906, 1.447, 7.794], [6.403, 9.754, 11.749], [6.057, 9.247, 13.252], [5.672, 4.278, 8.949], [0.248, 9.972, 14.766], [5.329, 7.735, 13.052], [3.459, 10.0, 8.908], [2.953, 3.757, 14.205], [0.466, 3.497, 6.936], [2.461, 7.602, 8.888], [2.302, 2.331, 14.731], [6.526, 1.433, 5.845], [10.359, 8.406, 15.092], [8.234, 2.994, 7.598], [7.672, 10.144, 10.829], [9.153, 5.465, 6.868], [4.721, 6.871, 11.792], [9.11, 1.966, 11.962], [6.089, 9.77, 7.079], [8.024, 1.22, 11.025], [4.297, 10.49, 15.382], [8.081, 5.749, 9.187], [10.497, 8.878, 11.135], [10.42, 2.356, 11.115], [5.876, 3.805, 6.459], [1.695, 1.379, 13.537], [0.239, 7.328, 11.386], [5.786, 6.246, 10.753], [0.844, 3.685, 10.864], [10.291, 7.312, 8.181], [7.688, 7.738, 7.656], [4.943, 3.433, 7.77], [9.58, 0.899, 13.105], [8.811, 6.591, 7.989], [9.366, 3.856, 6.716], [3.839, 0.305, 6.414], [3.825, 8.044, 11.024], [5.399, 0.698, 6.811], [2.232, 3.686, 11.731], [8.848, 5.75, 12.97], [6.635, 4.655, 13.823], [10.384, 7.514, 13.787], [10.417, 6.189, 12.553], [7.771, 4.51, 12.733], [5.242, 8.067, 8.869], [7.31, 4.281, 11.164], [1.187, 2.501, 15.863], [3.756, 8.474, 9.44], [8.5, 3.417, 5.326], [6.584, 8.789, 8.246], [5.271, 0.084, 16.673], [1.286, 5.594, 13.371], [1.533, 9.385, 7.266], [3.312, 3.668, 7.559], [7.314, 9.8, 9.295], [3.198, 9.334, 15.456], [0.505, 9.265, 9.658], [5.182, 1.82, 8.001], [0.53, 0.275, 13.392], [8.585, 3.103, 12.976], [2.569, 4.715, 12.921], [1.046, 8.33, 8.444], [0.926, 9.779, 12.17], [8.49, 9.572, 23.139], [4.992, 0.508, 24.666], [7.02, 6.398, 19.541], [10.034, 7.232, 17.57], [1.498, 6.874, 20.704], [5.021, 5.418, 19.298], [8.484, 9.111, 20.944], [6.678, 1.272, 18.874], [10.343, 2.675, 20.594], [10.237, 5.44, 22.858], [1.485, 4.321, 23.143], [3.24, 0.184, 22.855], [3.238, 5.432, 22.848], [0.921, 8.083, 16.29], [10.24, 0.189, 22.847], [5.235, 5.528, 17.306], [1.601, 5.321, 19.42], [6.74, 6.908, 24.24], [1.488, 0.506, 24.668], [3.251, 4.116, 19.088], [4.95, 0.088, 19.07], [1.485, 2.948, 24.617], [1.424, 1.609, 20.11], [10.284, 3.926, 19.044], [4.985, 2.95, 24.621], [8.428, 5.001, 19.15], [3.237, 2.906, 22.661], [4.993, 9.39, 20.935], [6.676, 2.595, 20.524], [8.487, 5.76, 24.674], [1.052, 5.9, 17.58], [1.509, 9.363, 21.006], [1.487, 4.029, 21.06], [3.42, 9.255, 18.815], [10.238, 8.163, 22.66], [6.739, 8.161, 22.656], [6.597, 8.07, 20.56], [10.239, 6.91, 24.245], [4.989, 5.758, 24.662], [4.92, 6.897, 20.756], [10.24, 2.913, 22.66], [8.44, 4.017, 21.001], [3.24, 6.905, 24.236], [3.239, 8.157, 22.652], [10.24, 1.656, 24.241], [6.741, 0.189, 22.849], [6.74, 1.654, 24.245], [3.238, 2.558, 20.37], [9.084, 0.786, 17.371], [8.49, 0.506, 24.667], [1.489, 9.571, 23.138], [3.239, 1.655, 24.245], [10.411, 8.22, 20.609], [5.088, 4.019, 20.95], [8.488, 8.202, 24.613], [3.225, 8.08, 20.442], [4.988, 8.2, 24.61], [8.491, 2.948, 24.615], [4.988, 4.317, 23.142], [6.74, 5.436, 22.851], [8.489, 4.323, 23.145], [3.694, 1.57, 18.563], [8.708, 1.444, 20.402], [9.756, 6.554, 19.57], [1.491, 8.2, 24.611], [4.99, 9.571, 23.139], [4.956, 1.458, 20.734], [8.334, 0.021, 19.002], [1.491, 5.759, 24.669], [3.257, 6.573, 18.989], [6.734, 2.91, 22.664], [10.024, 9.026, 18.74], [2.723, 8.71, 13.33], [7.047, 6.581, 15.34], [9.024, 8.154, 16.015], [6.717, 9.219, 18.892], [7.236, 8.999, 14.257], [8.781, 5.619, 17.21], [9.235, 1.854, 15.427], [3.193, 6.919, 16.445], [6.714, 3.873, 18.929], [3.58, 1.507, 15.348], [5.43, 2.932, 16.788], [10.392, 4.127, 16.473], [7.563, 10.236, 16.061], [1.487, 0.278, 17.625]]}, "structure_after_r2SCAN": {"cell_angstrom": [10.5, 10.5, 30.0], "elements": "O O Si O Si Si Si O O O O Si O O O O O O O Si O Si O Si O Si Si O O Si O Si O O O O O Si O O Si O Si Si O O Si O O O O Si Si O O O Si O Si O O O O O O O O Si O Si Si O Hf O O Hf O Hf O O Hf O Hf O O O O O Hf Hf O O Hf O O O O Hf O O Hf O O O O O O O Hf Hf O O O O Hf O Hf O Hf Hf O O Hf Hf Hf O O Hf O O Hf O Hf O O O O Hf O Hf O O O O Ag Ba O O O O Ag Ba O O Ba Ag Ag Ba", "tags": "01110001101101101001010101101101101111000100010111111011000110001001110122111111122221211221121121211211112212212122222112221121222221112211212111111111111111", "positions_angstrom": [[1.367, 3.552, 9.357], [10.461, 4.817, 11.286], [6.726, 5.105, 9.935], [3.76, 5.716, 12.436], [2.68, 0.043, 7.562], [1.785, 3.06, 7.861], [7.221, 2.867, 6.246], [5.225, 10.204, 13.845], [9.017, 9.134, 11.298], [1.906, 1.447, 7.794], [6.499, 9.551, 11.72], [6.213, 9.065, 13.235], [5.672, 4.278, 8.949], [0.549, 9.78, 14.706], [5.378, 7.615, 13.063], [3.459, 10.0, 8.908], [3.062, 3.7, 14.128], [0.466, 3.497, 6.936], [2.461, 7.602, 8.888], [2.609, 2.211, 14.659], [6.526, 1.433, 5.845], [10.613, 8.207, 14.933], [8.234, 2.994, 7.598], [7.752, 10.02, 10.832], [9.153, 5.465, 6.868], [4.733, 6.836, 11.768], [9.25, 1.819, 11.988], [6.089, 9.77, 7.079], [8.128, 1.073, 11.105], [4.608, 10.466, 15.338], [8.081, 5.749, 9.187], [10.572, 8.762, 11.129], [10.524, 2.212, 11.092], [5.876, 3.805, 6.459], [1.979, 1.215, 13.501], [0.304, 7.191, 11.258], [5.813, 6.231, 10.737], [0.867, 3.59, 10.863], [10.291, 7.312, 8.181], [7.688, 7.738, 7.656], [4.943, 3.433, 7.77], [9.821, 0.822, 13.154], [8.811, 6.591, 7.989], [9.366, 3.856, 6.716], [3.839, 0.305, 6.414], [3.855, 8.036, 11.023], [5.399, 0.698, 6.811], [2.257, 3.617, 11.71], [8.848, 5.628, 12.917], [6.753, 4.409, 13.901], [10.29, 7.45, 13.587], [10.418, 6.088, 12.462], [7.813, 4.352, 12.715], [5.242, 8.067, 8.869], [7.283, 4.212, 11.161], [1.548, 2.287, 15.848], [3.756, 8.474, 9.44], [8.5, 3.417, 5.326], [6.584, 8.789, 8.246], [5.686, -0.001, 16.541], [1.276, 5.503, 13.309], [1.533, 9.385, 7.266], [3.312, 3.668, 7.559], [7.314, 9.8, 9.295], [3.422, 9.413, 15.534], [0.505, 9.265, 9.658], [5.182, 1.82, 8.001], [0.773, 0.148, 13.36], [8.685, 2.983, 12.924], [2.591, 4.662, 12.885], [1.046, 8.33, 8.444], [1.065, 9.633, 12.128], [9.074, 9.244, 22.97], [5.576, 0.179, 24.497], [7.586, 6.081, 19.388], [10.572, 6.966, 17.393], [2.06, 6.549, 20.543], [5.596, 5.107, 19.156], [9.056, 8.803, 20.762], [7.243, 0.935, 18.749], [10.89, 2.392, 20.434], [10.821, 5.112, 22.688], [2.069, 3.993, 22.974], [3.824, -0.144, 22.686], [3.822, 5.103, 22.679], [1.311, 7.588, 15.819], [10.824, -0.139, 22.678], [5.77, 5.302, 17.151], [2.175, 5.006, 19.247], [7.323, 6.579, 24.07], [2.071, 0.178, 24.498], [3.818, 3.796, 18.92], [5.48, -0.176, 18.899], [2.069, 2.62, 24.448], [1.954, 1.3, 20.013], [10.861, 3.644, 18.865], [5.568, 2.621, 24.452], [8.993, 4.697, 18.984], [3.821, 2.577, 22.492], [5.562, 9.082, 20.762], [7.239, 2.284, 20.345], [9.07, 5.432, 24.504], [1.648, 5.717, 17.45], [2.1, 9.035, 20.834], [2.059, 3.723, 20.892], [4.022, 8.887, 18.614], [10.822, 7.834, 22.491], [7.322, 7.833, 22.487], [7.162, 7.765, 20.385], [10.823, 6.582, 24.076], [5.572, 5.43, 24.493], [5.506, 6.584, 20.608], [10.824, 2.585, 22.49], [9.012, 3.726, 20.82], [3.823, 6.576, 24.067], [3.822, 7.829, 22.483], [10.824, 1.328, 24.072], [7.324, -0.14, 22.68], [7.323, 1.326, 24.076], [3.783, 2.255, 20.225], [9.651, 0.475, 17.293], [9.074, 0.178, 24.498], [2.072, 9.243, 22.969], [3.823, 1.326, 24.076], [10.998, 7.891, 20.443], [5.673, 3.716, 20.783], [9.072, 7.873, 24.444], [3.803, 7.765, 20.292], [5.572, 7.871, 24.441], [9.074, 2.62, 24.446], [5.572, 3.988, 22.973], [7.323, 5.108, 22.682], [9.073, 3.995, 22.976], [4.154, 1.231, 18.472], [9.267, 1.149, 20.263], [10.292, 6.26, 19.394], [2.075, 7.872, 24.442], [5.574, 9.242, 22.97], [5.517, 1.167, 20.577], [8.877, -0.308, 18.892], [2.075, 5.431, 24.5], [3.838, 6.241, 18.886], [7.318, 2.581, 22.495], [10.658, 8.716, 18.578], [2.89, 8.638, 13.454], [7.478, 6.432, 15.29], [9.421, 8.046, 16.038], [7.272, 8.886, 18.697], [7.415, 8.792, 14.209], [9.304, 5.38, 17.03], [9.615, 1.697, 15.469], [3.779, 6.968, 16.487], [7.285, 3.558, 18.723], [3.991, 1.519, 15.211], [6.09, 2.882, 16.374], [10.847, 3.992, 16.257], [7.96, 10.064, 15.968], [1.942, 0.092, 17.577]]}, "run_times": ["melt and quench of 2 cells with the learned potential PET-MAD, 64 runs (158 atoms): 1,926 to 5,491 s each on 4 vCPUs (AMD EPYC, Intel Xeon).", "r²SCAN relaxation, 122 runs (158 atoms): 113 to 1,238 s each on 16 vCPUs (AMD EPYC, Intel Xeon).", "HSE06 single point, 3 runs (158 atoms): 436 to 869 s each on 16 vCPUs (AMD EPYC, Intel Xeon)."]}